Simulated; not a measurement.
{"film": "amorphous In–Ga oxide (In:Ga = 1:1)", "defect": "one F in place of an O", "series": "F atoms in place of O in amorphous In–Ga oxide (In:Ga = 1:1), from site to site", "method": "Plane-wave PAW DFT in our DFT code, at the one k-point (¼, ¼, ¼) and at the film's own fixed lattice. r²SCAN found the structures, with the middle of a smooth cutoff at 330 eV in the searches and then at 540 eV. HSE06, DD-PBE0 and HISS are single points at those structures, at 510 eV. DD-PBE0 has 1/ε∞ = 0.275 of exact exchange, by the film's calculated ε∞, and HISS is a double range-separated hybrid. An even number of electrons was relaxed without spin, and then tested for a lower magnetic state in r²SCAN, but not in the hybrids. \"HSE06, relaxed\" is no single point, but has each structure converged again in HSE06. At each charge DFT relaxed starting structures about the site. Where a first round of those gave a form of the wanted sort, with an even number of electrons, a learned potential proposed more. The lowest form of that sort was taken, which needn't be the lowest in the cell. Where hops were searched, it then settled, step by step, into any lower minimum that it reaches with its charge kept, either over less than 0.2 eV or, if that minimum is no hop away, by a way no higher than its lowest hop. The film wasn't annealed about it. At +1 it's the ion F⁻ at the chosen O's site, or within 2.5 Å of it. At −1, r²SCAN searched for a form that traps two further electrons on metals, of which one lies within 4.2 Å of that site or of the ion. Where there is none, or the level (+1/−1) lies over the conduction edge, it's a shallow donor as far as this search shows, and any such trap is at most metastable. Its starts had the ion at or beside its site, so that form and level are for an ion that has had no time to diffuse away. Parting into a neutral vacancy and a distant ion is often lower, and is estimated apart, where both were calculated. That adds the vacancy's formation energy to that of the added ion that is its cell's lowest in r²SCAN, with no interaction or barrier. Charge 0 wasn't searched, since all three traps of one electron that we tested gave it to the band in a larger cell. A formation energy has the Fermi level at the same method's conduction edge, counts F from ½F₂ and O from ½O₂ at rest, and has Kumagai and Oba's correction for a charge's images. A level (q/q′) is the Fermi level at which those charges' lowest forms tie. Unless they say otherwise, levels are counted from the same method's conduction edge in the perfect cell, with its atoms at rest, so a positive one is in the band. The valence edge is that cell's highest filled level, and a level under it means that the holes would rather be in the band. Two charges' forms may lie at different places, and what is calculated from both then includes the energy of that move. The edges are from a 2×2×2 mesh through Γ. Electrons that spread over more than a quarter of the atoms are the band's, and give no value. Atoms' charges and spins, lengths and harmonic wavenumbers are r²SCAN's, the last with all but the defect's own atoms held. A free energy adds the ideal gases, those atoms' modes and an O₂'s spin states, less the chosen O's three modes for each O of the film that those atoms include or replace, and no other change in the film's vibrations or edges. To see whether the glass itself had relaxed, each of r²SCAN's forms was undone and relaxed, which can miss a gain. A form one hop away wasn't, and may include one. It's the end of a hop that was recorded, and others may end lower. In, Ga and Zn count as bonded to O, F or N within 2.65, 2.35 and 2.5 Å, and to Cl within 0.35 more. Two anions are bonded within 2.1 Å, or 2.3 with Cl. A metal's count of O leaves out an added O₂. Its bond to O is broken or made if it passes that length by 0.15 Å on both sides. Coordinates are in Å from the middle of the defect's anions, or from the O that has most of a lone hole, as are a form's distances to the chosen site and to other forms. The film's change leaves out any atom that is added or taken out, with its bonds.", "film's_making": "The film is modelled by 8 cubic, periodic and stoichiometric cells of 180 atoms, with no surface and no hydrogen of their own. A learned potential cooled each from a melt, at 10 K/ps from 1,900 to 700 K, at no pressure. r²SCAN relaxed the cells to zero pressure, though a cube keeps a shear stress of about 1 GPa, and aged them: it put a vacancy (neutral, and +2) or a proton at each O, or a hydride beside each metal atom, relaxed, undid that and relaxed again, and kept any form that was over 0.04 eV lower with no O–O or metal–metal bond. A wider search can still find lower ones. A sputtered or ALD film isn't made so, and its structure may differ.", "known_errors": "At 30 sites of ten such defects in three compositions, r²SCAN's search was repeated with up to twice the starts and other random shakes. Of their 55 forms, 51 kept their energy within 0.05 eV. The other four differed by 0.3 to 0.5 eV (20 to 35% of r²SCAN's mean gap), two each way, so a search can miss a lower form. The two that fell were among the five traps beside F or Cl, so the level (+1/−1) may well be too high, there by 0.15 eV. In cells four times as large, relaxed again in r²SCAN at the lower cutoff and with no new search, 55 formation energies moved by 0.13 eV, and 39 levels by 0.12 (root mean squares; both about 9% of that gap). Those of charged added O, of two holes and of two trapped electrons moved by up to 0.5. At the same structures, 16 r²SCAN levels differed in VASP by 0.04 eV, and 47 formation energies by 0.08 (root mean squares; 3 and 6% of that gap). From each method's conduction edge, 27 two-electron levels of added O, and of N, F or Cl in an O's place, lay on average 0.60 eV higher in r²SCAN than in the RPA with G₀W₀'s edge, and 0.42 higher in HSE06 (20 and 14% of G₀W₀'s gap). DD-PBE0's and HISS's differed from the RPA's by 2 and 4% of it (root mean squares).", "lab_check": "No energy or level of this defect in an amorphous film was compared with a measurement, so those and their trends with composition are unchecked. In crystals, the enthalpies of making ZnF₂ and GaF₃ from their metals' oxides and F₂, with O₂ given off, were compared with measured ones, at 298 K and with r²SCAN's harmonic modes. HSE06's were 2.5% off (0.05 eV for each F; a root mean square), within our bar of 0.2 eV, r²SCAN's and DD-PBE0's 3%, and HISS's 6%. In crystalline In₂O₃ and ZnO, r²SCAN's search found no form that traps further electrons. That agrees with measured films of In₂O₃ and (Mg,Zn)O, in which F is a shallow donor, though most of their F gives no carrier. HSE06's gap of amorphous InGaZnO₄ is 21% under measured ones, and DD-PBE0's and HISS's are 8 to 9% over.", "cell": {"atoms": "In36 Ga36 O108", "side_Å": 13.23, "film's_density_g/cm³": 6.02}, "site": "cell 6, site 79 (In3Ga), an O that was chosen at random, apart from its cell's others", "that_O_in_the_perfect_film": {"its_metals_(and_how_many_O_each_has)": "Ga at 2.02 Å (5 O), In at 2.09 Å (5 O), In at 2.17 Å (5 O), In at 2.33 Å (5 O)", "Bader_charge_e": -1.29, "electron's_potential_energy_over_the_mean_at_O_eV": -0.69, "atoms_within_3.5_Å_of_it_xyz": "O 0.00 0.00 0.00; Ga -0.08 -1.53 1.32; In 0.38 -1.21 -1.66; In 1.52 1.10 1.10; In -1.75 1.42 -0.61; O 0.88 -0.33 2.48; O -0.99 -2.46 -0.35; O -2.87 0.29 0.79; O -0.39 2.26 -1.97; O 2.45 1.70 -0.77; O 0.68 2.99 0.96; O -1.64 -1.57 2.28; O -0.90 -0.87 -3.19; O 1.15 -2.91 1.55"}, "cell's_gap_eV": {"r²SCAN": 1.8, "HSE06": 2.84, "DD-PBE0": 3.78, "HISS": 3.79, "HSE06, relaxed": 2.9}, "calculated_static_permittivity_in_the_correction": 12.9, "charges": [{"charge": "+1", "starting_structures": "23, of which 1 went to another place or bonding", "it_is": "a fluoride ion", "its_anions": [{"atom": "F", "its_metals_(and_how_many_O_each_has)": "In at 2.18 Å (4 O), In at 2.27 Å (4 O), In at 2.30 Å (4 O)", "Bader_charge_e": -0.8}], "from_the_chosen_site_Å": 0.42, "film's_change": {"furthest_move": "Ga by 0.39 Å", "bonds_broken": "1 In–O", "bonds_made": "1 In–O"}, "atoms_within_3.5_Å_xyz": "F 0.00 0.00 0.00; In 0.37 -1.62 -1.41; In 1.54 0.90 1.40; In -1.87 1.31 -0.30; O 0.70 -0.53 2.58; O -0.73 -2.65 0.12; O -0.49 2.19 -1.61; Ga -0.06 -2.08 1.83; O 2.44 1.48 -0.43; O -2.70 0.12 1.23; O -0.94 -0.99 -2.81; O 0.68 2.78 1.31; O 1.90 -0.73 -2.74", "its_own_atoms'_wavenumbers_cm⁻¹": [353, 266, 221], "formation_energy_eV": {"r²SCAN": -0.64, "HSE06": -0.39, "DD-PBE0": 0.01, "HISS": 0.01, "HSE06, relaxed": -0.35}, "of_which_the_images'_correction_in_r²SCAN_eV": 0.1, "to_add_for_a_free_energy_eV": {"against": "1 bar of F₂ and 0.2 bar of O₂", "100 °C": -0.06, "250 °C": -0.09, "400 °C": -0.12}}, {"charge": "−1", "starting_structures": "58, of which 31 shared their charge with a band, or had no bond to hold it", "it_is": "a fluoride ion, with two electrons trapped near it", "its_anions": [{"atom": "F", "its_metals_(and_how_many_O_each_has)": "In at 2.21 Å (4 O), In at 2.34 Å (5 O), In at 2.44 Å (4 O)", "Bader_charge_e": -0.82}], "trapped_electrons": {"of_the_highest_filled_level": "In with 4 O has 27% (and gains 0.82 e), In with 4 O has 7% (and gains 0.11 e), In with 4 O has 6% (and gains 0.16 e)", "closest_of_those_metals": "In–In at 3.12 Å, against 3.77 in the perfect film"}, "from_the_chosen_site_Å": 3.37, "film's_change": {"furthest_move": "O by 0.62 Å", "move_over_0.5_Å": "1 O and 2 In", "bonds_broken": "2 In–O", "bonds_made": "3 In–O"}, "atoms_within_3.5_Å_xyz": "F 0.00 0.00 0.00; In -1.44 1.68 -0.07; In 2.20 -0.52 -0.60; In -0.15 -1.72 1.72; O 0.98 -2.39 0.12; O 0.01 2.33 1.29; O 1.20 -0.02 -2.44; O 0.00 -0.08 2.85; O -2.57 0.47 1.19; Ga 1.21 1.28 2.27; O 2.52 0.23 1.43; O 2.39 1.70 -0.88; Ga 1.14 1.88 -2.15; O -1.92 -2.33 0.65; O -0.59 2.40 -1.95; O -1.34 -1.70 -2.39; In -0.81 -3.21 -1.03; Ga -3.27 -1.09 0.43", "its_own_atoms'_wavenumbers_cm⁻¹": [352, 234, 198], "trapped_electrons'_Kohn–Sham_level_from_the_conduction_edge_eV": {"r²SCAN": -0.75, "HSE06": -1.32, "DD-PBE0": -2.15, "HISS": -1.83, "HSE06, relaxed": -1.35}, "formation_energy_eV": {"r²SCAN": 0.15, "HSE06": 0.01, "DD-PBE0": -0.38, "HISS": -0.26, "HSE06, relaxed": -0.01}, "of_which_the_images'_correction_in_r²SCAN_eV": 0.08, "to_add_for_a_free_energy_eV": {"against": "1 bar of F₂ and 0.2 bar of O₂", "100 °C": -0.07}}], "between_the_charges'_forms_in_r²SCAN_Å": {"+1 and −1": 3.6}, "levels_from_the_conduction_edge_eV": {"(+1/−1)": {"r²SCAN": 0.39, "HSE06": 0.2, "DD-PBE0": -0.19, "HISS": -0.13, "HSE06, relaxed": 0.17}}, "stablest_of_these_charges_at_the_conduction_edge,_before_any_hop": {"r²SCAN": "+1", "HSE06": "+1", "DD-PBE0": "−1", "HISS": "−1", "HSE06, relaxed": "+1"}, "those_methods_agree_on_it": false, "formation_energy_of_this_site's_bare_vacancy,_before_any_settling_elsewhere,_by_charge_eV": {"+2": {"r²SCAN": 4.48, "HSE06": 4.67, "DD-PBE0": 5.53, "HISS": 5.81, "HSE06, relaxed": 4.76}, "0": {"r²SCAN": 3.41, "HSE06": 3.2, "DD-PBE0": 3.27, "HISS": 3.66, "HSE06, relaxed": 3.2}}, "energy_of_filling_it_from_½F₂,_with_electrons_at_the_conduction_edge_eV": {"from charge 0 to +1": {"r²SCAN": -4.04, "HSE06": -3.6, "DD-PBE0": -3.26, "HISS": -3.64, "HSE06, relaxed": -3.55}, "from charge +2 to +1": {"r²SCAN": -5.12, "HSE06": -5.07, "DD-PBE0": -5.52, "HISS": -5.8, "HSE06, relaxed": -5.11}}, "if_it_parts_into_that_vacancy_and_a_distant_ion": {"added_ions_compared_in_this_cell": 2, "formation_energy_of_the_lowest_at_−1_eV": {"r²SCAN": -3.3, "HSE06": -3.24, "DD-PBE0": -3.7, "HISS": -3.97, "HSE06, relaxed": -3.27}, "its_sum_with_the_neutral_vacancy's_eV": {"r²SCAN": 0.1, "HSE06": -0.04, "DD-PBE0": -0.43, "HISS": -0.31, "HSE06, relaxed": -0.07}, "that_sum_over_the_searched_form_at_−1_eV": {"r²SCAN": -0.05, "HSE06": -0.04, "DD-PBE0": -0.05, "HISS": -0.05, "HSE06, relaxed": -0.06}, "level_(+1/−1)_with_that_sum,_from_the_conduction_edge_eV": {"r²SCAN": 0.37, "HSE06": 0.18, "DD-PBE0": -0.22, "HISS": -0.16, "HSE06, relaxed": 0.14}}, "notes": ["At charge −1 the ion lies 3.4 Å from its site, so that form may be better seen as an added ion near a neutral vacancy.", "In r²SCAN, HSE06 and relaxed HSE06 it's a shallow donor here, unless the ion can leave its site behind, and this form at −1 is at most metastable."], "note_on_the_runs": "A run of rough relaxations has up to four, with the time of all and the steps of the longest.", "run_times": ["rough r²SCAN relaxations of a search, in our DFT code, 32 runs (180 atoms): 125 to 2,295 s each on 4 vCPUs (AMD EPYC, Intel Xeon).", "relaxations with a learned potential, and not DFT (180 atoms): 7 s on one shared H100.", "r²SCAN relaxation and single point, in our DFT code, 3 runs (180 atoms): 306 to 697 s each on 8 vCPUs (AMD EPYC, Intel Xeon).", "single points in HSE06, DD-PBE0, HISS, with the search for lower states, in our DFT code, 2 runs (180 atoms): 42 to 65 s each on one H100.", "HSE06 relaxation and single point, in our DFT code, 2 runs (180 atoms): 28 s each on one H100.", "r²SCAN force constants by finite differences, in our DFT code, 3 runs (180 atoms): 290 to 457 s each on 8 vCPUs (AMD EPYC, Intel Xeon).", "the molecule F₂ in each method, with its modes, in our DFT code (2 atoms): 213 s on 8 vCPUs (Intel Xeon).", "the molecule O₂ in each method, in our DFT code (2 atoms): 256 s on 8 vCPUs (AMD EPYC).", "rough r²SCAN relaxations of a search, in our DFT code (180 atoms): 53 s on 8 vCPUs (AMD EPYC).", "single points in HSE06, DD-PBE0, HISS, with the search for lower states, in our DFT code (180 atoms): 57 s on one H200.", "HSE06 relaxation and single point, in our DFT code (180 atoms): 28 s on one H200.", "single points in r²SCAN, HSE06, DD-PBE0, HISS, with the search for lower states, in our DFT code (180 atoms): 139 s on one H200.", "single points in HSE06, with the search for lower states, in our DFT code (180 atoms): 39 s on one H200."]}